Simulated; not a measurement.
{"formula": "ScZrFe2Si2C", "space_group": "Cm", "property": "orbital make-up of the electronic states", "method": {"name": "r²SCAN, with Löwdin's projections of the states", "program": "our DFT code", "known_error": "In our tests on 61 crystals, our DFT code and VASP agreed within 0.05 eV on a centre and 1 point on a share nine times in ten, but another choice of orbitals often changes a share by 10 to 60% of itself, and typically moves a centre by 0.1 eV, or by 0.3 for an early metal's d and 0.7 for a metal's p."}, "notes": ["Our DFT code projects the states on free atoms' orbitals, made orthogonal by Löwdin's method, and our own script averages over energy, so counts and shares are approximate.", "A shell's centre is the mean energy of the middle 80% of its filled states, over all its element's atoms, and its marks are the means around their 10% and 90% points. Its count includes its share of the bonds, so a formally empty shell has one too.", "Energies are from the Fermi level, and states are counted down to −12 eV, or −17 for Sc 3d, Zr 4d, Si 3p and C 2p. A shell may have gaps between its marks, so its centre is a mean and needn't be a level. Weight in a distant band can pull a mark far out, and the centre too.", "Densities of states are of both spins, and are converged to about 5%, except beside narrow peaks and in dips. Those at the Fermi level are averaged over about 0.1 eV, so beside a steep edge they take in its tail.", "The rest of the states lies in shells that aren't named, such as most elements' outer s, or in no orbital, as between the atoms. Most metals' empty p shells aren't projected on, so their neighbours' counts and shares take in part of that weight.", "The d shell of Sc is wide enough to take in part of the neighbours' states, so its weight in the filled states and at the Fermi level can be too high.", "The remaining notes are on the crystal's structure and ground state.", "r²SCAN puts the magnetic metals Cr, Fe and Co too low in energy beside many of their compounds, so one that has been made can seem unstable, most of all where that element is among its competing phases."], "caution": "The crystal's structure or ground state is in some doubt; see the notes after the results.", "values": {"filled_shells": {"Sc 3d": {"electrons_per_atom": 1.9, "centre_eV": -2.47, "lower_mark_eV": null, "upper_mark_eV": -0.4}, "Zr 4d": {"electrons_per_atom": 3.1, "centre_eV": -2.82, "lower_mark_eV": null, "upper_mark_eV": -0.5}, "Fe 3d": {"electrons_per_atom": 7.0, "centre_eV": -2.36, "lower_mark_eV": -4.8, "upper_mark_eV": -0.7}, "Si 3p": {"electrons_per_atom": 3.0, "centre_eV": -3.68, "lower_mark_eV": -6.5, "upper_mark_eV": -1.7}, "C 2p": {"electrons_per_atom": 3.3, "centre_eV": -4.41, "lower_mark_eV": -5.6, "upper_mark_eV": -2.3}}, "states_at_the_fermi_level_per_eV_per_atom": 0.41, "mean_states_per_eV_per_atom_in_ranges_from_the_fermi_level": {"−1.5 to 0 eV": 0.68, "−0.3 to 0 eV": 0.42, "0 to 0.3 eV": 0.47, "0 to 1.5 eV": 0.58}, "shares_at_the_fermi_level_percent": {"Fe 3d": 48, "Zr 4d": 19, "Sc 3d": 17, "Si 3p": 8, "C 2p": 2, "the rest": 6}, "states_at_the_fermi_level_per_eV_per_atom_of_its_element": {"Sc 3d": 0.49, "Zr 4d": 0.55, "Fe 3d": 0.69, "Si 3p": 0.11, "C 2p": 0.069}}, "structure": {"cell": {"a": 10.129, "b": 3.729, "c": 6.425, "beta": 128.12}, "sites": [["Sc", "2a", 0, 0, 0], ["Zr", "2a", 0.1222, 0, 0.5823], ["Fe", "2a", 0.3555, 0, 0.1907], ["Fe", "2a", 0.7652, 0, 0.3881], ["Si", "2a", 0.4089, 0, 0.5967], ["Si", "2a", 0.7126, 0, 0.9837], ["C", "2a", 0.5609, 0, 0.2915]], "relaxed_in": "r²SCAN", "starting_structure": "a calculated one from the Open Quantum Materials Database"}, "ground_state": {"method": "r²SCAN", "program": "our DFT code", "energy_above_hull_meV_per_atom": 87, "magnetic_order": "antiferromagnetic"}, "notes_on_the_results": {"notes": ["Part of Sc 3d lies far down, among the s bands, which pull its lower mark down to −7.3 eV, so that isn't given as a value.", "Part of Zr 4d lies far down, among the s bands, which pull its lower mark down to −7.6 eV, so that isn't given as a value.", "Within 1.5 eV of the Fermi level the density of states, per eV and atom and averaged over about 0.1 eV, is highest (1.05) at the lower end of that range. Within 1.5 eV of the Fermi level it is lowest (0.40) at −0.05 eV.", "The remaining notes are on the crystal's structure and ground state.", "DFT often gives a metal weak moments that the real one lacks, so this one's may not be real."]}, "run_times": {"this_property": ["Our DFT code, r²SCAN single point with density of states (14 atoms, 294 k-points, 1,690-point k-mesh for the density of states, spin-polarised): 8.2 min on 16 vCPUs (AMD EPYC)."]}}